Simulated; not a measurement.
{"material": "amorphous SiO₂/largely crystalline HfO₂ with an oxide layer of 75% Yb and 25% Ta", "family": "dipole layers between amorphous silica and largely crystalline hafnia", "design": {"dopant": "Yb", "codopant": "Ta", "share": 25}, "added_cations_1e14_per_cm2": {"Ta": 1.81, "Yb": 5.44}, "method": "Learned potentials made this structure. NEP89 quenched the two films, and PET-MAD relaxed them, and then, with every mass set to 25 u, melted the middle of the stack at 5000 K, held it at 3200 K for 4.5 ps, cooled it to 1400 K in 9 ps and then to 100 K, and relaxed it. r²SCAN in VASP at 420 eV (PAW, Γ point, dipole correction) then relaxed it for up to 12 steps, towards 0.12 eV/Å. Atoms tagged 0 stayed where the potentials put them, and those tagged 2 moved as one body. A threshold shift is the vacuum step of a blank, which is the same stack with a layer of HfO₂, less this stack's. The learned potential is poor for open 4f shells, so it melted Lu in place of Yb, and only the DFT relaxation tells the two apart. There Yb is trivalent, with its 4f electrons held in the core, so their levels are left out of the gap. Our DFT code has no PAW file of Eu, Gd or Yb with 4f in the core, so VASP calculated these cells. The undoped ones are our DFT code's.", "check_against_measurements": "This method missed its check: for six elements, differences between mean shifts were 0.32 V off, where 0.25 was allowed and predicting no change gives 0.44. That supports a large change's direction, and not its size. The other quantities are unchecked. No measured shift was compared for Yb.", "limits": "There is no silicon channel, gate metal or fixed charge, and the layer was put at the interface by hand. The potentials have no explicit long-range electrostatics. PET-MAD's energies favour large dipoles more than r²SCAN's do, so it probably exaggerates differences between layers. The slab's free faces can set its gap. The melt's height is fixed by an assumed volume for each oxide, which the added thickness mostly repeats.", "note": "This is one small glass. Its step scatters from glass to glass by 0.6 to 1.2 V, depending on the layer, so only the mean of many is a prediction. A state's shares are of its weight inside VASP's PAW spheres, and another division would give other shares.", "zero_of_the_shifts": "The blank only adds HfO₂ to HfO₂, which should shift nothing, yet its vacuum step lies 0.26 ± 0.05 V from that of the stack with no layer, for an unknown cause. So the zero of these shifts is unsure by about that much, and those from the blank were mostly more negative than the measured ones.", "threshold_shift_of_all_cells_V": {"mean": 0.003, "standard_error": 0.075, "cells": 128, "mean_from_the_stack_with_no_layer": 0.268}, "r2SCAN": {"vacuum_step_hafnia_less_silica_eV": -1.405, "slab_gap_eV": 3.991, "highest_filled_state_shares": {"O": 0.95, "Si": 0.01, "Hf": 0.0, "Ta": 0.0, "Yb": 0.03}, "lowest_empty_state_shares": {"O": 0.15, "Si": 0.0, "Hf": 0.22, "Ta": 0.6, "Yb": 0.03}, "threshold_shift_V": 0.022, "largest_force_left_eV_per_angstrom": 0.36, "dopants": {"Ta": {"effective_coordination_number": 5.31, "oxygen_bond_angstrom": 1.941, "share_of_its_oxygens_on_Si": 0.09, "share_of_its_oxygens_on_Hf": 0.73}, "Yb": {"effective_coordination_number": 5.15, "oxygen_bond_angstrom": 2.19, "share_of_its_oxygens_on_Si": 0.64, "share_of_its_oxygens_on_Hf": 0.4}}, "Si_O_Si_bridges": 37, "oxygens_on_one_Si": 21, "O_O_bonds": 0}, "structure_from_the_learned_potentials": {"cell_angstrom": [10.5, 10.5, 29.0], "elements": "O O O O O O O O Si O Si O O O Si O Si O O Si O Si O O Si Si Si O O O Si O O O Si O Si O O O Si O O O O O O O O Si Si Si Si O Si O O O O Si O O Si O Si O Si O O O Si Si Hf O O Hf Hf O O O O Hf O O O O O Hf O Hf O O O O Hf O O Hf O Hf O Hf O O O O O O Hf O O O O Hf Hf Hf O Hf O O Hf O O O Hf O Hf O O O Hf Hf O O Hf O Hf O O O Hf O Hf O Ta O O O Yb O O Yb O Yb O O O O O O Yb Yb Yb O O Ta", "tags": "0010101011011011001010000001111001010101011010001010001011110011101010112121222212122121111211212112121222112222121121221121221221221121111212111111111111111111111111", "positions_angstrom": [[5.346, 7.885, 5.4], [6.791, 5.822, 5.801], [8.416, 1.26, 10.571], [0.037, 2.566, 6.616], [6.9, 5.703, 11.925], [3.437, 4.273, 8.035], [5.046, 2.075, 12.304], [1.665, 0.792, 5.648], [2.51, 8.115, 13.456], [9.798, 10.083, 12.181], [1.586, 2.216, 6.41], [6.14, 2.257, 18.152], [4.064, 10.42, 11.207], [2.336, 8.826, 7.147], [8.104, 0.131, 9.362], [1.676, 3.854, 9.581], [7.77, 0.373, 6.249], [4.191, 5.452, 5.777], [7.081, 4.886, 9.557], [1.474, 7.513, 7.623], [2.435, 1.795, 12.137], [8.383, 5.905, 6.07], [7.542, 0.557, 7.844], [5.347, 9.317, 7.597], [9.937, 8.491, 5.86], [5.214, 8.133, 8.711], [2.143, 9.734, 5.785], [4.698, 7.908, 16.429], [9.136, 4.153, 20.056], [3.908, 8.411, 9.535], [1.23, 2.326, 13.074], [5.153, 6.782, 7.796], [8.458, 3.424, 7.936], [10.417, 4.458, 16.379], [2.932, 2.97, 8.85], [6.084, 8.718, 12.453], [5.375, 6.476, 6.199], [8.475, 7.928, 11.549], [8.534, 5.994, 7.695], [3.109, 7.971, 11.909], [9.028, 3.075, 6.438], [6.903, 9.712, 10.057], [9.833, 5.024, 9.711], [8.937, 9.77, 5.95], [1.731, 9.631, 10.328], [9.098, 7.178, 5.324], [3.725, 9.862, 5.344], [1.899, 6.135, 6.843], [9.407, 9.739, 9.207], [8.52, 4.809, 8.806], [7.001, 8.515, 11.188], [2.922, 4.879, 6.604], [5.168, 9.394, 5.968], [10.449, 7.977, 7.315], [9.197, 1.062, 12.027], [0.84, 8.941, 5.081], [6.233, 7.394, 10.005], [2.849, 6.572, 13.995], [1.721, 3.835, 13.596], [3.804, 7.949, 17.756], [6.382, 10.398, 5.535], [2.355, 1.893, 7.797], [3.16, 9.143, 10.771], [3.846, 2.277, 9.957], [7.964, 0.362, 14.753], [8.192, 1.866, 5.741], [3.846, 1.496, 11.404], [2.261, 3.598, 5.812], [1.27, 6.833, 9.147], [8.988, 4.465, 5.586], [0.94, 5.296, 9.916], [6.079, 5.707, 10.512], [3.894, 2.471, 23.494], [1.341, 0.959, 20.237], [2.604, 4.224, 23.864], [8.552, 6.195, 19.902], [1.228, 4.223, 22.394], [0.106, 9.473, 22.097], [7.886, 5.966, 21.903], [7.88, 9.468, 21.902], [6.357, 0.667, 14.956], [3.89, 9.471, 23.494], [6.596, 4.21, 20.251], [5.359, 5.972, 22.096], [5.044, 7.721, 23.915], [0.982, 2.339, 17.514], [2.632, 9.471, 21.911], [5.814, 2.487, 14.055], [5.434, 4.895, 17.07], [1.364, 3.349, 15.677], [5.894, 6.823, 14.604], [7.85, 7.72, 23.855], [7.922, 9.264, 14.566], [4.956, 4.546, 13.83], [1.227, 7.724, 22.395], [0.916, 8.261, 13.342], [2.599, 0.721, 23.865], [2.285, 9.765, 19.81], [4.383, 7.02, 18.945], [3.896, 5.971, 23.492], [8.982, 0.709, 15.962], [6.479, 4.223, 22.389], [6.492, 9.556, 18.303], [10.291, 7.724, 23.919], [5.046, 4.222, 23.916], [2.602, 7.724, 23.867], [1.425, 8.007, 20.092], [3.918, 0.67, 20.285], [9.139, 9.471, 23.486], [2.636, 5.975, 21.91], [0.108, 2.473, 22.098], [5.355, 9.473, 22.099], [2.968, 4.22, 16.476], [9.14, 2.472, 23.487], [0.511, 7.826, 18.095], [10.031, 0.878, 17.636], [5.042, 0.722, 23.918], [2.823, 2.451, 19.863], [7.849, 0.724, 23.851], [10.289, 0.722, 23.915], [7.766, 2.537, 19.678], [4.137, 3.948, 19.134], [7.852, 4.224, 23.864], [7.515, 5.875, 18.226], [6.472, 0.723, 22.386], [7.882, 2.48, 21.903], [7.786, 9.382, 19.759], [0.111, 5.974, 22.102], [10.293, 4.221, 23.917], [3.696, 9.468, 18.351], [1.225, 0.723, 22.393], [9.14, 5.97, 23.489], [7.318, 3.749, 14.444], [1.038, 1.691, 14.564], [6.474, 7.723, 22.385], [4.567, 2.399, 15.553], [0.027, 3.955, 18.591], [6.874, 7.498, 20.277], [0.836, 9.848, 18.124], [2.634, 2.469, 21.912], [5.599, 5.514, 19.013], [5.356, 2.473, 22.098], [5.205, 0.473, 18.773], [1.395, 3.862, 20.051], [4.546, 3.159, 17.265], [8.998, 2.688, 18.074], [2.344, 7.343, 17.343], [1.274, 5.7, 11.41], [8.922, 5.961, 16.485], [4.579, 5.323, 10.785], [10.35, 2.218, 12.211], [3.073, 5.231, 12.347], [8.939, 0.519, 19.267], [10.438, 8.711, 10.623], [10.196, 5.932, 18.505], [8.173, 1.236, 13.341], [8.496, 6.215, 14.355], [9.266, 8.076, 19.39], [9.954, 7.712, 16.398], [6.629, 0.775, 20.282], [5.523, 8.998, 14.502], [4.108, 5.983, 15.584], [9.378, 8.106, 13.656], [3.549, 1.689, 18.01], [3.444, 9.168, 14.207], [6.818, 5.452, 13.759]]}, "structure_after_r2SCAN": {"cell_angstrom": [10.5, 10.5, 29.0], "elements": "O O O O O O O O Si O Si O O O Si O Si O O Si O Si O O Si Si Si O O O Si O O O Si O Si O O O Si O O O O O O O O Si Si Si Si O Si O O O O Si O O Si O Si O Si O O O Si Si Hf O O Hf Hf O O O O Hf O O O O O Hf O Hf O O O O Hf O O Hf O Hf O Hf O O O O O O Hf O O O O Hf Hf Hf O Hf O O Hf O O O Hf O Hf O O O Hf Hf O O Hf O Hf O O O Hf O Hf O Ta O O O Yb O O Yb O Yb O O O O O O Yb Yb Yb O O Ta", "tags": "0010101011011011001010000001111001010101011010001010001011110011101010112121222212122121111211212112121222112222121121221121221221221121111212111111111111111111111111", "positions_angstrom": [[5.346, 7.885, 5.4], [6.791, 5.822, 5.801], [8.354, 1.476, 10.505], [0.037, 2.566, 6.616], [6.898, 5.865, 11.834], [3.437, 4.273, 8.035], [4.912, 2.167, 12.322], [1.665, 0.792, 5.648], [2.322, 8.196, 13.293], [9.62, 10.356, 12.255], [1.586, 2.216, 6.41], [5.961, 2.904, 17.908], [4.017, 10.441, 11.275], [2.336, 8.826, 7.147], [8.103, 0.254, 9.372], [1.694, 3.881, 9.601], [7.77, 0.373, 6.249], [4.191, 5.452, 5.777], [7.073, 4.898, 9.53], [1.474, 7.513, 7.623], [2.312, 1.734, 12.193], [8.383, 5.905, 6.07], [7.542, 0.557, 7.844], [5.347, 9.317, 7.597], [9.937, 8.491, 5.86], [5.214, 8.133, 8.711], [2.143, 9.734, 5.785], [4.66, 8.545, 16.378], [8.887, 4.817, 19.776], [3.919, 8.441, 9.526], [1.153, 2.476, 13.055], [5.153, 6.782, 7.796], [8.458, 3.424, 7.936], [10.278, 4.985, 16.144], [2.932, 2.97, 8.85], [6.004, 8.739, 12.376], [5.375, 6.476, 6.199], [8.466, 8.119, 11.58], [8.534, 5.994, 7.695], [3.07, 7.957, 11.831], [9.028, 3.075, 6.438], [6.902, 9.858, 10.087], [9.83, 5.007, 9.694], [8.937, 9.77, 5.95], [1.736, 9.674, 10.261], [9.098, 7.178, 5.324], [3.725, 9.862, 5.344], [1.899, 6.135, 6.843], [9.429, 9.89, 9.302], [8.52, 4.809, 8.806], [6.996, 8.625, 11.153], [2.922, 4.879, 6.604], [5.168, 9.394, 5.968], [10.449, 7.977, 7.315], [9.07, 1.344, 11.99], [0.84, 8.941, 5.081], [6.296, 7.489, 9.929], [2.462, 6.669, 13.905], [1.737, 3.981, 13.446], [3.655, 8.609, 17.614], [6.382, 10.398, 5.535], [2.355, 1.893, 7.797], [3.152, 9.178, 10.727], [3.786, 2.254, 9.983], [7.758, 0.784, 14.679], [8.192, 1.866, 5.741], [3.74, 1.518, 11.442], [2.261, 3.598, 5.812], [1.295, 6.818, 9.124], [8.988, 4.465, 5.586], [0.924, 5.323, 9.902], [6.089, 5.796, 10.425], [3.622, 3.12, 23.167], [1.05, 1.585, 19.919], [2.333, 4.873, 23.537], [8.35, 6.856, 19.616], [0.957, 4.872, 22.067], [-0.166, 10.122, 21.77], [7.614, 6.615, 21.576], [7.609, 10.117, 21.576], [6.165, 1.103, 14.901], [3.619, 10.12, 23.167], [6.348, 4.823, 19.959], [5.088, 6.621, 21.769], [4.773, 8.37, 23.588], [0.854, 2.968, 17.441], [2.361, 10.12, 21.584], [5.709, 2.901, 13.944], [5.165, 5.592, 16.896], [1.222, 3.843, 15.491], [5.546, 7.178, 14.526], [7.579, 8.368, 23.528], [7.701, 9.688, 14.485], [4.842, 4.837, 13.522], [0.956, 8.373, 22.068], [0.773, 8.504, 12.995], [2.328, 1.37, 23.538], [2.025, 10.41, 19.528], [4.113, 7.674, 18.848], [3.624, 6.62, 23.165], [8.79, 1.162, 15.865], [6.208, 4.871, 22.062], [6.245, 10.228, 18.028], [10.019, 8.372, 23.592], [4.775, 4.87, 23.589], [2.331, 8.373, 23.54], [1.166, 8.633, 19.755], [3.635, 1.349, 20.007], [8.867, 10.12, 23.159], [2.364, 6.624, 21.583], [-0.163, 3.122, 21.771], [5.083, 10.122, 21.772], [2.763, 4.789, 16.279], [8.869, 3.121, 23.16], [0.324, 8.418, 17.775], [9.87, 1.503, 17.466], [4.77, 1.371, 23.591], [2.527, 3.09, 19.523], [7.577, 1.373, 23.524], [10.018, 1.371, 23.588], [7.536, 3.176, 19.39], [3.902, 4.571, 18.916], [7.58, 4.873, 23.537], [7.296, 6.457, 17.997], [6.2, 1.372, 22.059], [7.611, 3.129, 21.576], [7.553, 10.023, 19.444], [-0.16, 6.623, 21.776], [10.022, 4.869, 23.59], [3.464, 10.132, 18.132], [0.954, 1.372, 22.066], [8.869, 6.619, 23.162], [7.141, 4.234, 14.497], [0.864, 2.03, 14.613], [6.203, 8.372, 22.058], [4.415, 2.94, 15.377], [-0.189, 4.588, 18.365], [6.655, 8.142, 19.965], [0.619, 10.422, 17.823], [2.362, 3.118, 21.585], [5.36, 6.181, 18.814], [5.085, 3.122, 21.771], [4.965, 1.133, 18.525], [1.153, 4.544, 19.821], [4.38, 3.808, 17.038], [8.81, 3.305, 17.827], [2.24, 7.951, 17.053], [1.196, 5.763, 11.393], [8.711, 6.413, 16.272], [4.572, 5.457, 10.636], [10.28, 2.437, 12.173], [3.067, 5.428, 12.215], [8.724, 1.155, 19.039], [10.43, 8.881, 10.786], [10.005, 6.561, 18.242], [7.993, 1.637, 13.254], [8.22, 6.727, 14.25], [9.019, 8.727, 18.978], [9.828, 8.167, 16.028], [6.388, 1.414, 19.989], [5.403, 9.341, 14.358], [3.726, 6.704, 15.588], [9.294, 8.545, 13.757], [3.359, 2.326, 17.739], [3.277, 9.165, 14.135], [6.574, 5.858, 13.673]]}, "run_times": ["melt and quench of 2 cells with the learned potential PET-MAD, 64 runs (166 atoms): 2,061 to 5,567 s each on 4 vCPUs (AMD EPYC, Intel Xeon).", "r²SCAN relaxation in VASP, 128 runs (166 atoms): 935 to 7,889 s each on 16 vCPUs (AMD EPYC, Intel Xeon).", "HSE06 single point in VASP, 4 runs (166 atoms): 1,552 to 1,945 s each on 16 vCPUs (AMD EPYC)."]}